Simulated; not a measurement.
{"formula": "CuGaO2", "space_group": "R-3m", "property": "point defect", "of": {"defect": "C on O's site"}, "method": {"name": "HSE06 supercell at one k-point, with the atoms held where r²SCAN left them after a search in PBEsol, and corrected for its size", "program": "VASP 6.6.1, with our DFT code for the band gap and the permittivities, and pydefect 0.10.1 for the correction", "known_error": "Only two deep acceptors' levels were checked, which were 0.06 and 0.13 eV deeper than measured."}, "notes": ["Charges from +2 to −2 were calculated, in a supercell of 80 atoms whose images lie 10.3 Å apart. There, at one mean-value k-point, away from Γ, VASP relaxed 15 defect structures with PBEsol, and then, with r²SCAN, the best at each charge that the defect held. A relaxation stops, often at its first step in the second functional, once it is predicted to gain under 4 meV more in the first or 8 meV in the second, and that gain is counted. One that runs out of steps may have up to 50 meV left. The size correction (after Kumagai and Oba) uses a static permittivity of 6.9 to 11.3 by axis.", "Each charge's spin was chosen in PBEsol, at a k-point that splits degenerate levels, so a higher one may be the true one. Only the nearest neighbours are listed, so longer bonds may be left out.", "The remaining notes are on the crystal's structure and ground state.", "r²SCAN puts Cu's and Ag's filled d levels too high, so such a compound's gap is typically 0.8 to 1.5 eV too narrow, and can close."], "caution": "Some of these results are doubtful; see the notes after them.", "structure": {"cell": {"a": 2.966, "c": 17.149}, "sites": [["Cu", "3a", 0, 0, 0], ["Ga", "3b", 0, 0, 0.5], ["O", "6c", 0, 0, 0.1079]], "relaxed_in": "r²SCAN", "starting_structure": "a calculated one from the Materials Project"}, "values": {"host_band_gap_eV": 2.45, "stable_charges": [0, -1, -2], "further_charges_may_be_stable": true, "transition_levels": [{"charges": "0/-1", "above_valence_band_eV": 0.99, "below_conduction_band_eV": 1.46}, {"charges": "-1/-2", "above_valence_band_eV": 1.58, "below_conduction_band_eV": 0.87}]}, "ground_state": {"method": "r²SCAN", "program": "our DFT code", "energy_above_hull_meV_per_atom": 0, "magnetic_order": "none"}, "notes_on_the_results": {"notes": ["VASP then ran HSE06 on five of the defect's structures and on the perfect cell, with the atoms held. Those are the states that were stable in r²SCAN or might become so, and the hybrid hasn't tested any other charge. The valence-band top is the perfect cell's highest level, moved by r²SCAN's step from its k-point to the true top, and the gap of 2.5 eV is HSE06's by our DFT code.", "A charge of +1 isn't counted, since its last carriers may belong to the host, and stay near the defect only in so small a cell. But it may be a real state of the defect.", "As the Fermi level rises through the gap, the defect's charge seems to go from +1 to 0, then −1, then −2. (+1/0) isn't settled, and came out 0.14 eV above the valence-band top and 2.31 eV below the conduction-band bottom. (0/−1) lies 0.99 eV above the valence-band top and 1.46 eV below the conduction-band bottom. (−1/−2) lies 1.58 eV above the valence-band top and 0.87 eV below the conduction-band bottom.", "Counting from the valence-band top, the study from r²SCAN's energies, in the same gap, has (0/−1) at 1.22 eV; (−1/−2) at 1.82 eV.", "At a charge of −2, it has 1 Cu at 1.80 Å and 3 Ga at 1.94 Å, where O had 1 Cu at 1.85 Å and 3 Ga at 1.99 Å. At a charge of −1, with one unpaired electron and 50% of the atoms' spin on one C and one Cu, it has 1 Cu at 1.78 Å and 3 Ga at 1.98 to 2.03 Å, where O had 1 Cu at 1.85 Å and 3 Ga at 1.99 Å. At a charge of 0, with two unpaired electrons and 39% of the atoms' spin on one C, it has 1 Cu at 1.76 Å and 3 Ga at 2.09 Å, where O had 1 Cu at 1.85 Å and 3 Ga at 1.99 Å. At a charge of +1, with three unpaired electrons and 41% of the atoms' spin on one C and one Cu, it has 1 Cu at 1.76 Å and 3 Ga at 2.10 Å, where O had 1 Cu at 1.85 Å and 3 Ga at 1.99 Å.", "At a charge of +1, HSE06 leaves a force of 0.7 eV/Å, net of any in the perfect cell, on an atom, so that state might gain up to some tenths of an eV by relaxing.", "HSE06 often makes so wide a gap too narrow, by a few tenths of an eV or, in the widest, by over 2 eV, so levels may lie further from one edge or both than is given, and one just inside the true gap may be missed."]}, "run_times": {"this_property": ["Our DFT code, r²SCAN single point (4 atoms, 256 k-points): 2 s on 4 vCPUs (AMD EPYC).", "Our DFT code, HSE06 single point with band energies (4 atoms, 432 k-points, bands at 2 k-points): 19 s on 16 vCPUs (AMD EPYC).", "Our DFT code, r²SCAN single point with band energies (4 atoms, 400 k-points, bands at 4 k-points): 3 s on 4 vCPUs (AMD EPYC).", "Our DFT code, r²SCAN DFPT Γ-point phonons, permittivity and Born charges with their ground state (4 atoms, 432 k-points, further k-points of its own for the field's response): 21 s on 4 vCPUs (AMD EPYC).", "pydefect, finite-size charge corrections, 24 runs: 2 to 4 s each on 4 vCPUs, summing to 62 s.", "Its runs, timed or not, include those on the perfect crystal, and the semilocal search for the defect's structures."]}}